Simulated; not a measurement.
{"formula": "Pd(SeO3)2", "space_group": "P2_1/c", "property": "refractive index and optical absorption", "method": {"name": "r²SCAN by independent particles, moved to HSE06's gap, without excitons, local fields, phonons or spin–orbit coupling", "program": "dft", "known_error": "In our tests on 54 crystals with direct gaps over 1.2 eV, it missed the refractive index measured below the gap by 3% on average, while Abbe numbers were about a quarter too high, and absorption near the edge was often only half the measured."}, "notes": ["If this gap lies between the filled and the empty d levels of Pd, excitations within that shell can absorb light far below it.", "The onsets share the error of HSE06's gap. We have no test on such crystals, and in our tests on nine compounds of Pd, Pt or Ir without moments, none an oxide, fluoride or chloride, HSE06 missed the measured gap by 0.3 eV on average, either way.", "The remaining notes are on the crystal's structure and ground state.", "In our tests on compounds of Rh, Ir, Pd, Pt or Au with oxygen or a halogen, the gap in r²SCAN was typically 30 to 50% narrower than HSE06's, which may itself be too wide."], "values": {"refractive_index_at_long_wavelengths": 2.27, "electronic_permittivity": 5.16, "refractive_index_at_589_nm": 2.43, "refractive_index_at_589_nm_by_polarisation": {"along b": 2.37, "nearly perpendicular to the ab plane": 2.37, "at 8° from a": 2.56}, "birefringence_at_long_wavelengths": 0.15, "birefringence_at_589_nm": 0.188, "abbe_number": 9.0, "onset_of_direct_absorption_at_1_per_μm_eV": 3.0, "onset_above_band_gap_eV": 0.17, "onset_of_direct_absorption_at_10_per_μm_eV": 3.29, "direct_absorption_at_589_nm_per_μm": 0, "efficiency_of_an_ideal_solar_cell_0.5_μm_thick_by_direct_absorption_percent": 4.6}, "structure": {"cell": {"a": 5.167, "b": 6.817, "c": 8.926, "beta": 124.27}, "sites": [["Pd", "2a", 0, 0, 0], ["Se", "4e", 0.3226, 0.1797, 0.8078], ["O", "4e", 0.1991, 0.0801, 0.2573], ["O", "4e", 0.2847, 0.7319, 0.5816], ["O", "4e", 0.3181, 0.166, 1.0007]], "relaxed_in": "r²SCAN", "starting_structure": "a guess, made by putting other elements into another crystal's structure, and relaxing or resizing it with learned potentials"}, "ground_state": {"method": "r²SCAN", "program": "dft", "energy_above_hull_meV_per_atom": 0, "magnetic_order": "none"}, "notes_on_the_results": {"notes": ["Every transition is moved up by 1.09 eV, which makes the least direct gap 2.86 eV, as in HSE06. The band gap in HSE06 is 2.83 eV, and without phonons nothing is absorbed between the two.", "The transition across r²SCAN's least direct gap, at Γ, is forbidden or nearly so: its Kane energy 2|p|²/m is under 0.01 eV. The first transition at that point whose mean Kane energy is 1 eV or more lies 1.43 eV higher.", "Some polarisation reaches 1 per μm at 2.95 eV, and at 3.05 eV all of them do, a spread of 0.11 eV. The first polarisation lies perpendicular to the bc plane and the last at 3° from c, 85° apart.", "Up to 10 eV, the mean ε₂, smoothed, has peaks of 7.2 at 4.3 eV and 4.0 at 6.7 eV.", "Sunlight (AM1.5G) offers 2.9 mA/cm² above the band gap of 2.83 eV, of which a film 500 nm thick on a mirror, with no reflection at its front, absorbs 2.0. With only the radiative loss of a perfect absorber with that gap, a film's efficiency would be 4.6%."]}, "run_times": {"this_property": ["HSE06 single point with band energies (18 atoms, 36 k-points, bands at 8 k-points): 38 s on 16 vCPUs (AMD EPYC).", "r²SCAN single point with independent-particle optics, 2 runs (18 atoms, 60 k-points): 24 s (1 k-point for the optics, 37 empty bands) and 8.3 min (66 empty bands) on 4 vCPUs (AMD EPYC).", "Together these used 45 vCPU-minutes."]}}